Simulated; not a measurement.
{"material": "amorphous SiO₂/largely crystalline HfO₂ with an oxide layer of 50% B and 50% In", "family": "dipole layers between amorphous silica and largely crystalline hafnia", "design": {"dopant": "B", "codopant": "In", "share": 50}, "added_cations_1e14_per_cm2": {"B": 3.63, "In": 3.63}, "method": "Learned potentials made this structure. NEP89 quenched the two films, and PET-MAD relaxed them, and then, with every mass set to 25 u, melted the middle of the stack at 5000 K, held it at 3200 K for 4.5 ps, cooled it to 1400 K in 9 ps and then to 100 K, and relaxed it. r²SCAN at 500 eV (PAW, Γ point, dipole correction) then relaxed it for up to 12 steps, towards 0.12 eV/Å. Atoms tagged 0 stayed where the potentials put them, and those tagged 2 moved as one body. The undoped stacks' and crystalline oxides' values were calculated beforehand in the DFT code, with the same PAW files. A threshold shift is the vacuum step of a blank, which is the same stack with a layer of HfO₂, less this stack's.", "check_against_measurements": "This method missed its check: for six elements, differences between mean shifts were 0.32 V off, where 0.25 was allowed and predicting no change gives 0.44. That supports a large change's direction, and not its size. The other quantities are unchecked. No measured shift was compared for B. No measured shift was compared for In.", "limits": "There is no silicon channel, gate metal or fixed charge, and the layer was put at the interface by hand. The potentials have no explicit long-range electrostatics. PET-MAD's energies favour large dipoles more than r²SCAN's do, so it probably exaggerates differences between layers. The slab's free faces can set its gap. The melt's height is fixed by an assumed volume for each oxide, which the added thickness mostly repeats.", "note": "This is one small glass. Its step scatters from glass to glass by 0.6 to 1.2 V, depending on the layer, so only the mean of many is a prediction. A state's shares are as the DFT code divides it among the atoms, and another division would give other shares.", "zero_of_the_shifts": "The blank only adds HfO₂ to HfO₂, which should shift nothing, yet its vacuum step lies 0.26 ± 0.05 V from that of the stack with no layer, for an unknown cause. So the zero of these shifts is unsure by about that much, and those from the blank were mostly more negative than the measured ones. This layer's mean shift is negative from the blank and positive from the stack with no layer, so the calculation doesn't show which way it moves a threshold.", "threshold_shift_of_all_cells_V": {"mean": -0.071, "standard_error": 0.074, "cells": 126, "mean_from_the_stack_with_no_layer": 0.189}, "r2SCAN": {"vacuum_step_hafnia_less_silica_eV": -3.063, "slab_gap_eV": 1.893, "highest_filled_state_shares": {"Si": 0.05, "O": 0.95, "Hf": 0.0, "B": 0.0, "In": 0.0}, "lowest_empty_state_shares": {"Si": 0.03, "O": 0.55, "Hf": 0.13, "B": 0.02, "In": 0.27}, "threshold_shift_V": 1.268, "largest_force_left_eV_per_angstrom": 0.11, "dopants": {"B": {"effective_coordination_number": 3.18, "oxygen_bond_angstrom": 1.397, "share_of_its_oxygens_on_Si": 0.23, "share_of_its_oxygens_on_Hf": 0.54}, "In": {"effective_coordination_number": 4.28, "oxygen_bond_angstrom": 2.083, "share_of_its_oxygens_on_Si": 0.47, "share_of_its_oxygens_on_Hf": 0.4}}, "Si_O_Si_bridges": 42, "oxygens_on_one_Si": 12, "O_O_bonds": 0}, "structure_from_the_learned_potentials": {"cell_angstrom": [10.5, 10.5, 29.0], "elements": "Si O O Si O O Si O O O O O O O O O O O Si Si O Si O O O O Si Si O O Si O O Si Si O Si O Si Si O O O O Si Si O O O O O O O Si Si O O O Si Si Si O O Si O O O Si O O O Si O O O O Hf O O O O Hf O O O O Hf O O O O O O Hf O Hf O O Hf O O O O Hf Hf Hf Hf Hf O Hf Hf Hf Hf O Hf Hf Hf O Hf O O O O Hf O Hf O O O O O O O O O O Hf O O Hf O Hf O O B B O In O B O O O O O In O In In O O O O B", "tags": "00100110100011011001000010011011101100100111100001101101110010010111010111121121111211222212122221221222112121112122112211122111221212221122211211111111111111111111", "positions_angstrom": [[9.808, 4.388, 6.106], [6.827, 3.411, 7.899], [10.003, 6.272, 12.832], [0.954, 9.727, 6.553], [6.502, 7.398, 5.557], [5.032, 6.627, 9.836], [2.921, 4.398, 9.122], [2.878, 5.903, 8.461], [8.13, 7.883, 9.83], [0.759, 0.532, 5.567], [5.803, 4.938, 6.109], [9.678, 7.114, 7.561], [6.434, 1.266, 12.905], [4.795, 0.526, 11.082], [9.866, 4.404, 7.72], [3.109, 8.353, 9.372], [4.779, 3.1, 13.609], [4.779, 7.23, 7.394], [6.358, 0.833, 6.541], [8.568, 9.285, 10.556], [8.28, 4.0, 5.711], [10.03, 7.358, 5.998], [0.396, 3.266, 5.613], [7.738, 0.859, 7.44], [6.408, 4.382, 10.34], [0.888, 8.255, 5.872], [6.811, 3.658, 6.303], [10.371, 7.009, 11.396], [2.22, 10.057, 11.153], [4.859, 0.7, 7.257], [10.199, 4.482, 9.301], [3.867, 8.265, 11.885], [5.505, 1.538, 15.51], [3.263, 0.778, 7.691], [7.275, 3.31, 9.48], [3.465, 4.763, 10.748], [3.914, 7.117, 8.737], [10.159, 9.804, 7.575], [6.371, 0.792, 11.306], [6.037, 6.415, 6.752], [4.265, 3.652, 8.718], [8.036, 4.899, 12.845], [6.925, 1.88, 10.233], [1.293, 4.012, 9.421], [5.097, 5.245, 10.627], [0.844, 1.93, 6.418], [7.196, 6.24, 7.911], [6.655, 10.052, 5.56], [10.175, 5.834, 5.431], [2.64, 2.038, 11.726], [10.08, 5.916, 10.17], [2.39, 1.992, 6.981], [1.449, 7.409, 11.288], [3.199, 0.827, 10.834], [7.415, 8.677, 5.954], [9.696, 8.529, 11.476], [8.885, 3.588, 9.8], [3.084, 1.036, 9.25], [9.21, 0.554, 8.087], [8.287, 7.394, 8.329], [5.194, 1.537, 13.905], [6.299, 2.237, 5.696], [8.869, 8.301, 5.31], [2.617, 8.505, 10.934], [10.222, 1.77, 7.617], [5.027, 3.157, 17.598], [9.641, 3.01, 15.708], [6.165, 2.514, 16.629], [7.6, 8.695, 7.596], [9.077, 0.044, 9.64], [2.43, 9.941, 7.221], [8.627, 4.238, 15.894], [5.435, 6.286, 14.852], [4.418, 8.696, 14.705], [6.245, 5.216, 19.89], [6.368, 9.018, 23.679], [8.887, 9.414, 16.459], [4.237, 0.913, 18.93], [2.87, 9.021, 23.681], [9.348, 2.59, 19.114], [9.76, 5.051, 20.063], [0.984, 8.917, 19.65], [4.472, 9.129, 17.545], [4.615, 6.616, 21.676], [4.02, 0.418, 13.845], [7.275, 9.933, 11.298], [4.613, 2.618, 23.253], [9.866, 6.58, 23.638], [1.116, 9.34, 21.868], [2.866, 3.766, 23.69], [7.983, 9.401, 18.304], [6.364, 1.325, 23.624], [2.861, 4.46, 15.684], [2.867, 10.455, 22.147], [1.109, 1.37, 21.668], [6.368, 10.456, 22.151], [4.612, 1.365, 21.667], [1.976, 2.071, 17.338], [9.868, 10.46, 22.154], [9.868, 9.023, 23.685], [9.564, 0.684, 17.372], [4.618, 9.338, 21.862], [8.117, 1.369, 21.671], [4.618, 7.872, 23.257], [4.826, 2.683, 19.738], [8.165, 0.934, 19.088], [1.114, 2.618, 23.258], [10.469, 2.514, 17.432], [6.361, 3.767, 23.68], [10.223, 6.167, 18.393], [8.082, 8.295, 19.933], [1.239, 8.316, 16.356], [8.119, 7.872, 23.258], [10.489, 9.358, 15.29], [6.365, 5.206, 22.157], [2.865, 5.207, 22.163], [4.818, 9.33, 19.507], [2.196, 6.795, 15.49], [1.117, 7.874, 23.263], [9.865, 1.327, 23.628], [7.906, 6.52, 18.886], [0.765, 4.508, 17.784], [1.425, 9.84, 17.863], [9.867, 5.21, 22.164], [8.12, 6.618, 21.676], [3.006, 0.382, 17.397], [9.789, 10.202, 20.042], [6.82, 2.636, 19.785], [8.117, 4.092, 21.87], [8.121, 9.341, 21.865], [2.89, 9.483, 20.101], [2.867, 6.579, 23.634], [6.497, 10.327, 20.081], [2.862, 1.325, 23.618], [1.116, 4.093, 21.876], [6.37, 6.576, 23.628], [5.591, 7.763, 16.248], [3.359, 3.992, 19.6], [4.612, 4.089, 21.865], [8.115, 2.62, 23.258], [9.864, 3.769, 23.69], [8.054, 4.261, 19.447], [5.743, 6.447, 17.74], [1.113, 6.621, 21.68], [2.512, 5.549, 14.999], [9.024, 5.543, 13.478], [6.057, 7.716, 19.729], [2.834, 4.144, 17.665], [9.017, 5.469, 14.91], [6.38, 6.432, 19.0], [8.691, 4.65, 17.47], [2.692, 9.988, 15.587], [7.024, 3.697, 15.699], [7.191, 8.703, 15.742], [5.212, 5.532, 12.248], [4.164, 7.025, 13.341], [7.176, 1.603, 17.436], [3.098, 3.775, 12.54], [6.27, 4.657, 13.81], [2.629, 5.487, 13.596], [1.451, 7.336, 18.34], [9.842, 7.676, 16.999], [9.96, 7.638, 19.874], [3.719, 9.86, 14.664]]}, "structure_after_r2SCAN": {"cell_angstrom": [10.5, 10.5, 29.0], "elements": "Si O O Si O O Si O O O O O O O O O O O Si Si O Si O O O O Si Si O O Si O O Si Si O Si O Si Si O O O O Si Si O O O O O O O Si Si O O O Si Si Si O O Si O O O Si O O O Si O O O O Hf O O O O Hf O O O O Hf O O O O O O Hf O Hf O O Hf O O O O Hf Hf Hf Hf Hf O Hf Hf Hf Hf O Hf Hf Hf O Hf O O O O Hf O Hf O O O O O O O O O O Hf O O Hf O Hf O O B B O In O B O O O O O In O In In O O O O B", "tags": "00100110100011011001000010011011101100100111100001101101110010010111010111121121111211222212122221221222112121112122112211122111221212221122211211111111111111111111", "positions_angstrom": [[9.808, 4.388, 6.106], [6.827, 3.411, 7.899], [10.274, 6.311, 12.799], [0.954, 9.727, 6.553], [6.502, 7.398, 5.557], [5.047, 6.596, 9.828], [2.939, 4.4, 9.141], [2.878, 5.903, 8.461], [8.159, 7.859, 9.837], [0.759, 0.532, 5.567], [5.803, 4.938, 6.109], [9.678, 7.114, 7.561], [6.757, 1.356, 12.818], [4.938, 0.547, 11.092], [9.866, 4.404, 7.72], [3.235, 8.393, 9.424], [5.096, 3.088, 13.687], [4.779, 7.23, 7.394], [6.358, 0.833, 6.541], [8.638, 9.255, 10.538], [8.28, 4.0, 5.711], [10.03, 7.358, 5.998], [0.396, 3.266, 5.613], [7.738, 0.859, 7.44], [6.454, 4.326, 10.342], [0.888, 8.255, 5.872], [6.811, 3.658, 6.303], [10.521, 7.022, 11.336], [2.371, 10.067, 11.222], [4.859, 0.7, 7.257], [10.245, 4.482, 9.286], [3.942, 8.259, 12.021], [6.024, 1.489, 15.51], [3.263, 0.778, 7.691], [7.338, 3.301, 9.446], [3.508, 4.759, 10.774], [3.914, 7.117, 8.737], [10.159, 9.804, 7.575], [6.522, 0.791, 11.262], [6.037, 6.415, 6.752], [4.265, 3.652, 8.718], [8.381, 4.871, 12.807], [7.042, 1.842, 10.153], [1.327, 3.989, 9.408], [5.143, 5.202, 10.59], [0.844, 1.93, 6.418], [7.196, 6.24, 7.911], [6.655, 10.052, 5.56], [10.175, 5.834, 5.431], [2.82, 2.036, 11.775], [10.172, 5.921, 10.146], [2.39, 1.992, 6.981], [1.58, 7.422, 11.23], [3.334, 0.829, 10.847], [7.415, 8.677, 5.954], [9.799, 8.516, 11.424], [8.932, 3.602, 9.802], [3.144, 1.016, 9.267], [9.21, 0.554, 8.087], [8.287, 7.394, 8.329], [5.601, 1.554, 13.921], [6.299, 2.237, 5.696], [8.869, 8.301, 5.31], [2.754, 8.518, 10.99], [10.222, 1.77, 7.617], [5.802, 3.13, 17.617], [10.344, 2.993, 15.597], [6.843, 2.409, 16.587], [7.6, 8.695, 7.596], [9.109, 0.032, 9.637], [2.43, 9.941, 7.221], [9.223, 4.127, 15.82], [5.951, 6.238, 14.784], [5.146, 8.717, 14.649], [7.101, 5.143, 19.835], [7.264, 8.951, 23.632], [9.64, 9.308, 16.337], [5.12, 0.879, 18.921], [3.765, 8.954, 23.634], [10.169, 2.501, 18.994], [10.62, 4.959, 20.016], [1.831, 8.811, 19.644], [5.293, 9.06, 17.53], [5.51, 6.548, 21.63], [4.478, 0.401, 13.855], [7.355, 9.889, 11.307], [5.508, 2.55, 23.206], [10.762, 6.512, 23.591], [2.012, 9.273, 21.821], [3.762, 3.699, 23.644], [8.84, 9.31, 18.217], [7.26, 1.258, 23.577], [3.566, 4.434, 15.764], [3.762, 10.388, 22.101], [2.004, 1.303, 21.621], [7.264, 10.389, 22.104], [5.508, 1.298, 21.62], [2.752, 1.996, 17.358], [10.763, 10.392, 22.107], [10.764, 8.956, 23.639], [10.316, 0.63, 17.225], [5.513, 9.271, 21.815], [9.012, 1.302, 21.625], [5.514, 7.804, 23.211], [5.682, 2.678, 19.704], [8.987, 0.848, 18.941], [2.01, 2.55, 23.211], [11.235, 2.464, 17.288], [7.257, 3.699, 23.634], [11.018, 6.117, 18.35], [8.94, 8.252, 19.881], [2.018, 8.299, 16.346], [9.015, 7.805, 23.212], [11.273, 9.257, 15.217], [7.26, 5.139, 22.11], [3.761, 5.14, 22.116], [5.705, 9.278, 19.456], [3.056, 6.807, 15.526], [2.013, 7.807, 23.216], [10.76, 1.26, 23.582], [8.772, 6.454, 18.841], [1.494, 4.44, 17.697], [2.164, 9.772, 17.892], [10.762, 5.142, 22.117], [9.015, 6.551, 21.629], [3.779, 0.308, 17.493], [10.642, 10.109, 19.99], [7.668, 2.545, 19.734], [9.013, 4.025, 21.824], [9.016, 9.273, 21.819], [3.762, 9.47, 20.014], [3.762, 6.512, 23.587], [7.418, 10.226, 20.032], [3.758, 1.257, 23.572], [2.011, 4.026, 21.829], [7.265, 6.509, 23.582], [6.302, 7.675, 16.17], [4.156, 3.969, 19.654], [5.508, 4.022, 21.819], [9.01, 2.553, 23.211], [10.76, 3.702, 23.643], [8.91, 4.169, 19.4], [6.595, 6.406, 17.684], [2.008, 6.553, 21.633], [3.15, 5.492, 15.073], [9.366, 5.523, 13.444], [6.929, 7.65, 19.686], [3.578, 4.093, 17.728], [9.47, 5.394, 14.852], [7.243, 6.37, 18.936], [9.354, 4.514, 17.403], [3.435, 9.911, 15.699], [7.654, 3.542, 15.623], [7.942, 8.543, 15.673], [5.359, 5.448, 12.231], [4.528, 7.013, 13.383], [7.855, 1.445, 17.349], [3.373, 3.735, 12.587], [6.619, 4.586, 13.697], [2.974, 5.402, 13.698], [2.269, 7.238, 18.324], [10.636, 7.616, 16.965], [10.8, 7.553, 19.865], [4.369, 9.821, 14.675]]}, "run_times": ["melt and quench of 2 cells with the learned potential PET-MAD, 64 runs (164 atoms): 2,041 to 6,182 s each on 4 vCPUs (AMD EPYC, Intel Xeon).", "r²SCAN relaxation, 128 runs (164 atoms): 115 to 1,090 s each on 16 vCPUs (AMD EPYC, Intel Xeon).", "HSE06 single point, 4 runs (164 atoms): 442 to 849 s each on 16 vCPUs (AMD EPYC, Intel Xeon)."]}